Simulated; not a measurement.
{"formula": "NaLi2InCl6", "space_group": "R3", "property": "electric field gradients and quadrupole couplings", "method": {"name": "r²SCAN", "program": "dft", "known_error": "In our tests on 74 crystals, 83 quadrupole couplings of various elements lay typically 10% from the measured ones, and within 25% four times in five, though small ones can be far off."}, "notes": ["The gradients are for atoms at rest. Vzz is the tensor's principal value of largest size. A coupling is the size of eQVzz/h, for the isotope's tabulated quadrupole moment Q (Stone, IAEA, INDC(NDS)-0833, 2021). A site's number counts its element's sites in the structure's order.", "Spin–orbit coupling is left out, which can move the gradients at and beside In. In our tests it moved some heavy elements' by next to nothing, and Bi's in Bi₂Se₃ by over half.", "The remaining notes are on the crystal's structure and ground state.", "The gap of a halide in r²SCAN is typically 25 to 35% too narrow, by our tests."], "values": {"sites": {"Na": {"Vzz_1e21_V_per_m2": 0.143, "asymmetry": 0.0, "isotope": "23Na", "quadrupole_coupling_size_MHz": 0.358, "highest_NQR_line_MHz": 0.179}, "Li1": {"Vzz_1e21_V_per_m2": 0.021, "asymmetry": 0.0, "isotope": "7Li", "quadrupole_coupling_size_MHz": 0.02, "highest_NQR_line_MHz": 0.01}, "Li2": {"Vzz_1e21_V_per_m2": 0.007, "asymmetry": 0.0, "isotope": "7Li", "quadrupole_coupling_size_MHz": 0.0067, "highest_NQR_line_MHz": 0.0033}, "In": {"Vzz_1e21_V_per_m2": 0.092, "asymmetry": 0.0, "isotope": "115In", "quadrupole_coupling_size_MHz": 1.73, "highest_NQR_line_MHz": 0.288}, "Cl1": {"Vzz_1e21_V_per_m2": 12.0, "asymmetry": 0.37, "Vzz_axis": "towards a neighbouring In", "isotope": "35Cl", "quadrupole_coupling_size_MHz": 23.7, "highest_NQR_line_MHz": 12.1}, "Cl2": {"Vzz_1e21_V_per_m2": 9.31, "asymmetry": 0.51, "Vzz_axis": "towards a neighbouring In", "isotope": "35Cl", "quadrupole_coupling_size_MHz": 18.4, "highest_NQR_line_MHz": 9.59}}}, "structure": {"cell": {"a": 6.516, "c": 18.01}, "sites": [["Na", "3a", 0, 0, 0], ["Li", "3a", 0, 0, 0.1976], ["Li", "3a", 0, 0, 0.7035], ["In", "3a", 0, 0, 0.5102], ["Cl", "9b", 0.003, 0.3429, 0.7713], ["Cl", "9b", 0.045, 0.6955, 0.2659]], "relaxed_in": "r²SCAN", "starting_structure": "a calculated one from the Alexandria database"}, "ground_state": {"method": "r²SCAN", "program": "dft", "energy_above_hull_meV_per_atom": 10, "magnetic_order": "none"}, "notes_on_the_results": {"notes": ["By Löwdin's projections, Cl1's p orbital along the axis of Vzz holds 1.72 electrons, and the two across it 1.93 each on average; Cl2's p orbital along the axis of Vzz holds 1.74 electrons, and the two across it 1.93 each on average. These counts move charge from anions to cations, so they compare only between sites with like neighbours, and to about 0.03 electron. In our tests such counts followed large changes of a gradient, but not always those of about 10%."]}, "run_times": {"this_property": ["r²SCAN single point with electric field gradients (10 atoms, 200 k-points): 15 s on 4 vCPUs (Intel Xeon).", "r²SCAN single point (10 atoms, 200 k-points): 30 s on 4 vCPUs (Intel Xeon).", "Together these used 3.0 vCPU-minutes."]}}